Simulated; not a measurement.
{"formula": "KFeCrF6", "space_group": "C2/c", "property": "relaxed structure and formation energy", "method": {"name": "r²SCAN+U (U = 2.5 eV on Fe and 1 eV on Cr)", "program": "dft", "known_error": "On oxides and halides with a U in our tests, it missed measured formation enthalpies by 0.03 eV per atom and volumes by 1% on average. Its competing phases and elements may have used any of our builds. Put on one zero, their energies agreed within 0.13 meV per atom in nine of ten, but about one magnetic run in fifty ended in another state."}, "notes": ["A learned potential took the relaxation's first steps, and DFT finished it. No distortion of lower symmetry was looked for, except any that an order of spins or orbitals brings, so the crystal may be unstable against one.", "The hull is built from a list of measured and predicted phases of these elements, in the same method. Most of those were relaxed by a learned potential and then loosely by DFT, which in a few left the potential's cell as it was.", "The energies of the metals with a U, and of O₂, F₂ and Cl₂, each have a shift that is fitted to measured formation enthalpies.", "In our tests on fluorides of Cr and Co, the method favoured the metal's higher valence by about 0.2 eV per metal atom, which bears on the energy above the hull.", "A label such as F1 counts that element's sites, in the structure's order.", "The crystal's structure is within 0.1 Å of space group P-31c.", "The formation energy is relative to bcc K, Fe's fitted energy, Cr's fitted energy and F₂'s fitted energy.", "Our list of phases has no other structure of this formula, so none was compared.", "In our tests on five chlorides and bromides, the gap in r²SCAN with a U was up to 1.5 eV too narrow. We have tested no fluoride, whose gap may be several eV too narrow.", "r²SCAN+U can choose the wrong magnetic order, or give one to a crystal that really has none.", "With a U, an order of the d orbitals can distort a crystal far more than it really does."], "caution": "Some of these results are doubtful; see the notes after them.", "structure": {"cell": {"a": 5.338, "b": 9.322, "c": 11.264, "beta": 90.03}, "sites": [["K", "4a", 0, 0, 0], ["Fe", "4e", 0, 0.3339, 0.25], ["Cr", "4e", 0, 0.6665, 0.25], ["F", "8f", 0.1267, 0.4896, 0.6558], ["F", "8f", 0.1638, 0.1931, 0.654], ["F", "8f", 0.1978, 0.1784, 0.1577]], "relaxed_in": "r²SCAN+U (U = 2.5 eV on Fe and 1 eV on Cr)", "before_relaxation": {"source": "a calculated one from the Alexandria database", "space_group": "P-31c", "cell": {"a": 5.473, "c": 11.255}, "sites": [["K", "2b", 0, 0, 0], ["Fe", "2c", "1/3", "2/3", 0.25], ["Cr", "2d", "2/3", "1/3", 0.25], ["F", "12i", 0.0213, 0.3835, 0.6547]]}}, "values": {"formation_energy_eV_per_atom": -2.908, "energy_above_hull_meV_per_atom": 13, "band_gap_eV": 2.67, "gap_is_direct": false, "least_direct_gap_eV": 3.42, "density_g_per_cm3": 3.09, "volume_Å3_per_atom": 15.57, "magnetic_order": "ferromagnetic", "kind_of_order_is_decided_in_this_method": false, "net_moment_μB_per_formula_unit": 7.0, "dimensions_of_bonding": 3, "is_polar": false, "nearest_neighbours_Å": {"Cr–F": 1.91, "Fe–F": 2.07, "K–F": 2.65}, "neighbours": {"K": "6 F (4 at 2.65 and 2 at 2.66 Å) [KF₆ octahedron, angles 80 to 100°]", "Fe": "6 F (4 at 2.07 and 2 at 2.11 Å) [FeF₆ octahedron, angles 75 to 98°]", "Cr": "6 F (2 at 1.91 and 4 at 1.92 Å) [CrF₆ octahedron, angles 82 to 94°]", "F1": "1 Cr at 1.92 Å, 1 Fe at 2.07 Å (Cr–F–Fe 102°) and 1 K at 2.66 Å", "F2": "1 Cr at 1.91 Å, 1 Fe at 2.11 Å (Cr–F–Fe 100°) and 1 K at 2.65 Å", "F3": "1 Cr at 1.92 Å, 1 Fe at 2.07 Å (Cr–F–Fe 101°) and 1 K at 2.65 Å"}, "shortest_distances_of_other_pairs_Å": {"Fe–Cr": 3.09}, "lowest_mixture_of_other_formulas": [{"formula": "KCrF4", "space_group": "Pnma", "share_of_atoms": 0.667, "formation_energy_eV_per_atom": -3.113, "structure_is_from": "the Materials Project"}, {"formula": "FeF2", "space_group": "P4_2/mnm", "share_of_atoms": 0.333, "formation_energy_eV_per_atom": -2.537, "structure_is_from": "the Materials Project"}], "energy_above_that_mixture_meV_per_atom": 13}, "notes_on_the_results": {"notes": ["The crystal's relaxation began in space group P-31c with 18 atoms in the primitive cell, and didn't keep that symmetry.", "Through its 6 F, Fe shares edges with 3 Cr. Through its 6 F, Cr shares edges with 3 Fe. That count leaves out K.", "The magnetic order is undecided, since the lowest states are too close to rank with confidence.", "Occupations of the d shells' natural orbitals, out of 1 for each spin, with U = 1 eV on Cr and 2.5 eV on Fe: Fe, majority 1.00 × 5 and minority 0.99, 0.08, 0.07, 0.03 × 2; Cr, majority 0.98, 0.97 × 2, 0.24 × 2 and minority 0.20, 0.19, 0.09 × 2, 0.08.", "The electrons with a U may settle in several states, and this is the lowest that a search found in this cell. The orbitals with a U have less symmetry than the starting structure, and the atoms were free to follow.", "The band gap runs from the top of the valence bands at the zone-boundary point k = (0, 1, 0) in the minority spin to the bottom of the conduction bands at a point near k = (0.6, 0.08, 0) in the other. The least direct gap within one spin lies at a point near k = (0.29, 1, −0.16). Here k is in the reciprocal axes of the conventional cell."]}, "run_times": {"relaxation_and_ground_state": ["The learned potential PET-OMat, first guess at the structure, which DFT may not use (18 atoms): 13 s on 4 vCPUs (AMD EPYC).", "r²SCAN+U single point, 19 runs (18 atoms): from 17 s (16 k-points, spin-polarised, light settings) to 48 s (30 k-points, spin-polarised) on 4 vCPUs (Intel Xeon), summing to 10 min.", "r²SCAN+U single point, 18 runs (spin-polarised): from 7 s (36 atoms, 15 k-points, light settings) to 2.4 min (72 atoms, 32 k-points) on 16 vCPUs, summing to 8.5 min.", "r²SCAN+U search for the lowest filling of the orbitals, 3 runs (18 atoms, 12 k-points, spin-polarised, light settings): 32 s to 7.5 min each on 4 vCPUs (Intel Xeon), summing to 13 min.", "r²SCAN+U relaxation, 6 runs (18 atoms, spin-polarised): from 14 s (30 k-points, 3 steps) to 49 s (128 k-points, 2 steps) on 16 vCPUs, summing to 3.0 min.", "r²SCAN+U single point with band energies, 2 runs (18 atoms, 128 k-points, spin-polarised): 46 s (bands at 38 k-points) and 47 s (bands at 99 k-points) on 16 vCPUs (Intel Xeon).", "Together these used 5.0 vCPU-hours."]}}